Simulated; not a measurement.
{"formula": "Lu2OsAg", "space_group": "Fm-3m", "property": "Bader charges", "method": {"name": "r²SCAN, with Bader's analysis of the density", "program": "our DFT code", "known_error": "In our tests on over 100 crystals, our DFT code's and VASP's mean charges of an element differed by 0.01 e in the median, and by about 0.3 e at most, in perchlorates, where our DFT code's match a calculation with all the electrons."}, "notes": ["A Bader charge is not an oxidation state: in a salt it's usually smaller, and in an alloy it also counts how the atoms share the space.", "Our own script averages the atoms' charges, and gives any maximum of the density on a bond between two like atoms of a non-metal or metalloid to those atoms.", "Electrons between the atoms, as in an electride, count as an atom's unless the density has a maximum there.", "The values leave out spin–orbit coupling."], "values": {"mean_charges_e": {"Lu": 1.52, "Os": -2.11, "Ag": -0.92}, "mean_basin_volumes_Å3": {"Lu": 14.3, "Os": 28.9, "Ag": 21.6}}, "structure": {"cell": {"a": 6.813}, "sites": [["Lu", "8c", 0.25, 0.25, 0.25], ["Os", "4a", 0, 0, 0], ["Ag", "4b", 0.5, 0.5, 0.5]], "relaxed_in": "r²SCAN", "starting_structure": "a calculated one from the Materials Project"}, "ground_state": {"method": "r²SCAN", "program": "our DFT code", "energy_above_hull_meV_per_atom": 54, "magnetic_order": "none"}, "notes_on_the_results": {"notes": ["The remaining notes are on the crystal's structure and ground state.", "The crystal lies 54 meV per atom above another structure of this formula, one from Alexandria in space group P4/mmm."]}, "run_times": {"this_property": ["Our DFT code, r²SCAN single point with Bader charges (4 atoms, 14×14×14 k-mesh): 30 s on 4 vCPUs (Intel Xeon)."]}}